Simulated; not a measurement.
{"formula": "La5Co2Pd", "space_group": "I4/mcm", "property": "altermagnetism and spin splitting", "method": {"name": "r²SCAN", "program": "dft", "known_error": "Its classing of a given order agreed with a second analysis for all 137 antiferromagnets in our tests, so it is as sure as the calculated order and structure."}, "notes": ["The remaining notes are on the crystal's structure and ground state.", "r²SCAN puts the magnetic metals Cr, Fe and Co too low in energy beside many of their compounds, so one that has been made can seem unstable, most of all where that element is among its competing phases."], "caution": "Some of these results are doubtful; see the notes after them.", "values": {"is_altermagnet": false, "largest_spin_moment_within_a_sphere_μB": 0.66, "best_other_order_less_best_altermagnet_meV_per_magnetic_atom": null}, "structure": {"cell": {"a": 7.648, "c": 14.127}, "sites": [["La", "4c", 0, 0, 0], ["La", "16l", 0.1648, 0.6648, 0.1343], ["Co", "8h", 0.3667, 0.8667, 0], ["Pd", "4a", 0, 0, 0.25]], "relaxed_in": "r²SCAN", "starting_structure": "a calculated one from the Alexandria database"}, "ground_state": {"method": "r²SCAN", "program": "dft", "energy_above_hull_meV_per_atom": 89, "magnetic_order": "antiferromagnetic"}, "notes_on_the_results": {"notes": ["In the calculated order, spins are parallel out to 2.88 Å, and opposed in all of the Co–Co pairs at 4.22 Å and in none at 5.97 Å. The real crystal's pattern can be another.", "It isn't an altermagnet, since a translation takes one spin's atoms to the other's, which makes the two spins' bands the same at every k-point. Of the orders that were searched, the best altermagnet lies within 4 meV per Co of it, which is too close to rank. That compares the best order of each sort on the structure and k-points of the search's rougher runs, and so leaves out what each gains by relaxing. The two oppose about the same shares of the near pairs of spins, so a list of orders by those shares may show them as one.", "The remaining notes are on the crystal's structure and ground state.", "DFT often gives a metal weak moments that the real one lacks, so this one's may not be real."]}}